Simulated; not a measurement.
{"formula": "SrYNi2In4", "space_group": "Amm2", "property": "relaxed structure and formation energy", "method": {"name": "r²SCAN", "program": "dft", "known_error": "On alloys and other crystals with few anions or none in our tests, it missed measured formation enthalpies by 0.05 eV per atom and volumes by 1.5% on average. Its competing phases and elements may have used any of our builds. Put on one zero, their energies agreed within 0.13 meV per atom in nine of ten, but about one magnetic run in fifty ended in another state."}, "notes": ["A learned potential took the relaxation's first steps, and DFT finished it. No distortion of lower symmetry was looked for, except any that an order of spins or orbitals brings, so the crystal may be unstable against one.", "The hull is built from a list of measured and predicted phases of these elements, in the same method. Most of those were relaxed by a learned potential and then loosely by DFT, which in a few left the potential's cell as it was.", "In our tests the cohesive energies of 22 transition metals missed by 0.4 eV per atom on average, and a compound carries its elements' errors in proportion.", "The states at the Fermi level are averaged over about 0.1 eV.", "A label such as Ni1 counts that element's sites, in the structure's order.", "Our list of phases has no other structure of this formula, so none was compared."], "values": {"formation_energy_eV_per_atom": -0.444, "energy_above_hull_meV_per_atom": 72, "cohesive_energy_eV_per_atom": 3.55, "band_gap_eV": 0.0, "states_at_fermi_level_per_eV_per_atom": 0.51, "unenhanced_sommerfeld_coefficient_mJ_per_K2_per_mol_of_atoms": 1.2, "density_g_per_cm3": 7.16, "volume_Å3_per_atom": 21.84, "magnetic_order": "none", "dimensions_of_bonding": 3, "is_polar": true, "nearest_neighbours_Å": {"Ni–In": 2.65, "Y–Ni": 2.97, "Sr–Ni": 2.98}, "neighbours": {"Sr": "3 Ni (1 at 2.98 and 2 at 3.21 Å) and 10 In (4 at 3.32, 2 at 3.44 and 4 at 3.49 Å)", "Y": "3 Ni (1 at 2.97 and 2 at 3.22 Å) and 10 In (4 at 3.26, 2 at 3.40 and 4 at 3.47 Å)", "Ni1": "6 In (2 at 2.70 and 4 at 2.74 Å) and 3 Sr (1 at 2.98 and 2 at 3.21 Å)", "Ni2": "6 In (2 at 2.65 and 4 at 2.70 Å) and 3 Y (1 at 2.97 and 2 at 3.22 Å)", "In1": "3 Ni (1 at 2.65 and 2 at 2.74 Å), 4 In (1 at 3.05, 2 at 3.12 and 1 at 3.34 Å), 2 Y at 3.26 Å and 3 Sr (1 at 3.44 and 2 at 3.49 Å)", "In2": "3 Ni at 2.70 Å, 4 In (1 at 2.91, 2 at 3.12 and 1 at 3.34 Å), 2 Sr at 3.32 Å and 3 Y (1 at 3.40 and 2 at 3.47 Å)"}, "shortest_distances_of_other_pairs_Å": {"Sr–Y": 3.99}, "lowest_mixture_of_other_formulas": [{"formula": "SrIn2", "space_group": "P6_3/mmc", "share_of_atoms": 0.375, "formation_energy_eV_per_atom": -0.621, "structure_is_from": "the Materials Project"}, {"formula": "YNiIn2", "space_group": "Cmcm", "share_of_atoms": 0.375, "formation_energy_eV_per_atom": -0.535, "structure_is_from": "the Materials Project"}, {"formula": "YNi4In", "space_group": "F-43m", "share_of_atoms": 0.188, "formation_energy_eV_per_atom": -0.362, "structure_is_by_analogy": true}, {"formula": "NiIn", "space_group": "P6/mmm", "share_of_atoms": 0.062, "formation_energy_eV_per_atom": -0.222, "structure_is_from": "the Materials Project"}], "energy_above_that_mixture_meV_per_atom": 72}, "structure": {"cell": {"a": 7.54, "b": 4.331, "c": 10.699}, "sites": [["Sr", "2a", 0, 0, 0], ["Y", "2b", 0.5, 0, 0.1219], ["Ni", "2a", 0, 0, 0.2786], ["Ni", "2b", 0.5, 0, 0.8447], ["In", "4c", 0.2026, 0, 0.7124], ["In", "4c", 0.3069, 0, 0.4087]], "relaxed_in": "r²SCAN", "before_relaxation": {"source": "a calculated one from the Open Quantum Materials Database", "space_group": "Amm2", "cell": {"a": 7.641, "b": 4.361, "c": 10.595}, "sites": [["Sr", "2a", 0, 0, 0], ["Y", "2b", 0.5, 0, 0.1248], ["Ni", "2a", 0, 0, 0.2804], ["Ni", "2b", 0.5, 0, 0.8447], ["In", "4c", 0.2032, 0, 0.7116], ["In", "4c", 0.3069, 0, 0.4125]]}}, "notes_on_the_results": {"notes": ["The formation energy is relative to fcc Sr (ferromagnetic in r²SCAN, unlike the real metal; the moments lower that metal by about 8 meV per Sr atom), hcp Y (ferromagnetic in r²SCAN, unlike the real metal; the moments lower that metal by about 40 meV per Y atom), ferromagnetic fcc Ni and tetragonal In.", "No lower state came from starting with parallel spins."]}, "run_times": {"relaxation_and_ground_state": ["The learned potential PET-OMat, first guess at the structure, which DFT may not use (8 atoms): 9 s on 4 vCPUs (AMD EPYC).", "r²SCAN single point, 5 runs (8 atoms): from 25 s (240 k-points, light settings) to 49 s (240 k-points, spin-polarised, light settings) on 4 vCPUs (Intel Xeon), summing to 3.2 min.", "r²SCAN relaxation, 2 runs (8 atoms): 8 s (240 k-points, 5 steps) and 26 s (540 k-points, 4 steps) on 16 vCPUs.", "r²SCAN single point with band energies (8 atoms, 300 k-points, bands at 244 k-points): 12 s on 16 vCPUs (AMD EPYC).", "Together these used 26 vCPU-minutes."]}}